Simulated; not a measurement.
{"material": "amorphous Be₀.₆Ti₀.₄O₁.₄ on GaN", "family": "amorphous insulators on GaN and silicon carbide", "design": {"channel": "GaN", "host": "Be", "guest": "Ti", "share": 0.4, "nitrogen": 0}, "what": "one cell of amorphous Be₀.₆Ti₀.₄O₁.₄", "formula": "Be30Ti20O70", "method": "Quenched from the melt with the learned potential PET-MAD, which also gave the vibrations, and relaxed with its cell in r²SCAN (our DFT code). The gap with vibrations is from one snapshot, so its difference from the gap at rest is noisy. A gap is at Γ. It passes over one filled level for every 20 anions, and up to as many empty ones that are spread over fewer than ten atoms. The optical permittivity is from r²SCAN in VASP.", "check_against_measurements": {"summary": "Barriers for holes were compared with 18 photoemission values from three groups, mostly of simple oxides on GaN. A change of insulator within one group's values was 0.63 eV off, against 1.03 eV for predicting no change, but among the metal oxides alone it was hardly better than predicting no change. Barriers for electrons failed the same check (1.6 eV off, no better than no change), and oxynitrides, the interface's own dipole and the other properties are unchecked.", "properties": {"barrier for holes": {"bar": "missed, with an error in a change of 0.63 eV, where 0.5 was allowed and predicting no change gives 1.03", "least_change_taken_as_resolved": "0.65 eV"}}, "failed": {"barrier for electrons": "an error in a change of 1.63 eV, against a bar of 0.50 and 1.60 for predicting no change"}}, "known_limit": "Against 12 measured cases on GaN and SiC, ten of this method's conduction edges were within about 0.8 eV, as often high as low. MgO's was about 3 eV too low, and that of an oxide of Al and Ti 1.5 eV too high. So a change in the barrier for electrons between insulators was no better than predicting none.", "caveats": ["By our own rule, a cell is partly crystallised if its cations' strongest Bragg peak is over half a perfect crystal's. Glassy ones have 0.15 to 0.4 of it, and some lie between.", "The hybrid's gaps of these glasses can miss those of real films by about 2 eV either way. Silica's is 9.9 eV against a measured 8.9 (Afanas'ev and Stesmans, 2000), and MgO's barriers on GaN are 2.3 eV for holes and 0.1 for electrons, against a measured 1.2 and 2.8 (Supardan and colleagues, 2019)."], "quench_ps": 15.3, "partly_crystallised": false, "density_g_cm3": 3.194, "optical_permittivity_zz": 4.114, "gap_ev": {"r2scan": 3.373, "hse06": 4.549, "dielectric_dependent_pbe0": 5.254, "dielectric_dependent_pbe0_with_vibrations": 5.07}, "cations": {"Be": {"anions_around": 3.833, "median_bond_angstrom": 1.631}, "Ti": {"anions_around": 5.45, "median_bond_angstrom": 1.926}}, "largest_force_left_ev_angstrom": 0.035, "structure_from_learned_potential": {"lattice_angstrom": [[10.686, 0.0, 0.0], [0.0, 10.686, 0.0], [0.0, 0.0, 10.686]], "sites_fractional": [["O", 0.6231, 0.991, 0.2942], ["O", 0.6908, 0.5888, 0.0527], ["O", 0.7178, 0.0725, 0.0559], ["O", 0.4153, 0.9201, 0.0641], ["Be", 0.8162, 0.9102, 0.6346], ["O", 0.522, 0.7717, 0.2615], ["Be", 0.5593, 0.5383, 0.0253], ["O", 0.1062, 0.867, 0.7467], ["Be", 0.4025, 0.6389, 0.9378], ["O", 0.9496, 0.3012, 0.3015], ["O", 0.3786, 0.3326, 0.2524], ["O", 0.4708, 0.662, 0.0638], ["Be", 0.5862, 0.129, 0.0504], ["O", 0.3552, 0.5996, 0.6237], ["Be", 0.5137, 0.0734, 0.3801], ["O", 0.248, 0.7308, 0.4595], ["Be", 0.7401, 0.3149, 0.7823], ["Be", 0.5129, 0.8101, 0.1094], ["Be", 0.4755, 0.6331, 0.2204], ["Be", 0.422, 0.993, 0.5958], ["Ti", 0.8766, 0.5692, 0.8584], ["Ti", 0.7505, 0.9675, 0.1929], ["Ti", 0.6019, 0.8323, 0.407], ["Be", 0.9104, 0.3248, 0.9854], ["O", 0.118, 0.9505, 0.9707], ["Be", 0.0007, 0.2605, 0.4393], ["Ti", 0.7283, 0.8934, 0.8991], ["O", 0.8473, 0.8355, 0.278], ["Be", 0.2589, 0.6042, 0.7417], ["O", 0.4686, 0.1273, 0.6769], ["O", 0.8246, 0.5297, 0.2778], ["Be", 0.3581, 0.1519, 0.9446], ["O", 0.8284, 0.3937, 0.0945], ["O", 0.3028, 0.7056, 0.8561], ["Ti", 0.5554, 0.3456, 0.2176], ["O", 0.2286, 0.4813, 0.827], ["Ti", 0.027, 0.0072, 0.8111], ["Be", 0.5, 0.5845, 0.588], ["O", 0.5171, 0.1139, 0.9268], ["O", 0.0626, 0.924, 0.4603], ["O", 0.5094, 0.723, 0.5126], ["O", 0.8901, 0.6641, 0.1022], ["Ti", 0.1585, 0.7785, 0.9233], ["Be", 0.3817, 0.1801, 0.1994], ["O", 0.1522, 0.2169, 0.4103], ["O", 0.5071, 0.9599, 0.4795], ["O", 0.9045, 0.5403, 0.7009], ["O", 0.111, 0.1446, 0.7639], ["O", 0.3028, 0.1374, 0.0788], ["O", 0.2559, 0.9013, 0.2772], ["O", 0.7716, 0.9228, 0.4904], ["Be", 0.8046, 0.5375, 0.1262], ["Ti", 0.2489, 0.4393, 0.2763], ["O", 0.5375, 0.2065, 0.4491], ["O", 0.5816, 0.3253, 0.7442], ["O", 0.7985, 0.7405, 0.8918], ["O", 0.1458, 0.3624, 0.1661], ["O", 0.4018, 0.8555, 0.6607], ["O", 0.2135, 0.7761, 0.0859], ["Ti", 0.846, 0.6385, 0.554], ["Ti", 0.0709, 0.7854, 0.5863], ["Be", 0.7167, 0.3736, 0.9906], ["Ti", 0.0469, 0.2181, 0.1871], ["O", 0.7008, 0.3404, 0.312], ["Ti", 0.2293, 0.7322, 0.2754], ["O", 0.141, 0.6418, 0.6459], ["Be", 0.8842, 0.1588, 0.6258], ["O", 0.1269, 0.0703, 0.2238], ["O", 0.9782, 0.4327, 0.911], ["O", 0.8356, 0.2818, 0.6798], ["O", 0.4649, 0.5089, 0.8907], ["O", 0.7278, 0.4626, 0.8557], ["O", 0.7781, 0.2549, 0.9165], ["O", 0.277, 0.0412, 0.5651], ["Ti", 0.919, 0.6794, 0.2718], ["O", 0.0523, 0.6465, 0.899], ["Be", 0.907, 0.3928, 0.6123], ["Be", 0.4449, 0.9687, 0.9219], ["Be", 0.3495, 0.4124, 0.8586], ["Ti", 0.2196, 0.0576, 0.3937], ["O", 0.3609, 0.268, 0.8502], ["O", 0.5384, 0.8556, 0.8769], ["O", 0.9163, 0.1456, 0.4844], ["Be", 0.2331, 0.5902, 0.5294], ["Ti", 0.2784, 0.1435, 0.7148], ["O", 0.6935, 0.8877, 0.7175], ["Be", 0.504, 0.2057, 0.8051], ["O", 0.87, 0.9967, 0.9107], ["Be", 0.8338, 0.1295, 0.9796], ["O", 0.6803, 0.8378, 0.0724], ["O", 0.3232, 0.0343, 0.849], ["O", 0.9034, 0.0241, 0.6835], ["Be", 0.1773, 0.3377, 0.5188], ["Ti", 0.5482, 0.7908, 0.72], ["O", 0.976, 0.67, 0.4575], ["Be", 0.1015, 0.5042, 0.884], ["O", 0.5286, 0.1802, 0.1693], ["O", 0.9647, 0.1968, 0.0383], ["Ti", 0.9066, 0.9914, 0.4102], ["O", 0.7171, 0.6737, 0.4426], ["O", 0.8068, 0.466, 0.5163], ["Ti", 0.2433, 0.9675, 0.1096], ["O", 0.5437, 0.4565, 0.5219], ["Be", 0.5876, 0.4849, 0.7951], ["O", 0.8771, 0.0649, 0.2545], ["O", 0.3064, 0.2931, 0.6009], ["O", 0.9026, 0.7828, 0.6446], ["Be", 0.7592, 0.7131, 0.0423], ["O", 0.3299, 0.593, 0.2439], ["Be", 0.3674, 0.747, 0.5552], ["Be", 0.8356, 0.3739, 0.2494], ["O", 0.2194, 0.4663, 0.4437], ["O", 0.5554, 0.5209, 0.2721], ["O", 0.5852, 0.6176, 0.7134], ["Ti", 0.4839, 0.2889, 0.5764], ["O", 0.5823, 0.387, 0.055], ["O", 0.0329, 0.3516, 0.5516], ["O", 0.0878, 0.6495, 0.2582], ["O", 0.3692, 0.0979, 0.325], ["Ti", 0.6765, 0.4946, 0.405]]}, "structure_after_r2scan": {"lattice_angstrom": [[10.691, 0.044, -0.287], [0.044, 10.574, -0.207], [-0.287, -0.207, 10.809]], "sites_fractional": [["O", 0.6253, 0.9962, 0.3001], ["O", 0.685, 0.589, 0.0552], ["O", 0.723, 0.0676, 0.0548], ["O", 0.4165, 0.9183, 0.0586], ["Be", 0.8111, 0.9088, 0.64], ["O", 0.524, 0.7738, 0.2603], ["Be", 0.5561, 0.537, 0.0212], ["O", 0.1027, 0.8677, 0.7496], ["Be", 0.4025, 0.6415, 0.9328], ["O", 0.9427, 0.3002, 0.3056], ["O", 0.3809, 0.3366, 0.2412], ["O", 0.4643, 0.6586, 0.0643], ["Be", 0.5909, 0.1279, 0.0476], ["O", 0.3571, 0.603, 0.6246], ["Be", 0.5188, 0.0737, 0.3829], ["O", 0.2471, 0.7319, 0.4601], ["Be", 0.7447, 0.3131, 0.7832], ["Be", 0.5119, 0.8089, 0.1101], ["Be", 0.4728, 0.635, 0.2181], ["Be", 0.4215, 0.9945, 0.5916], ["Ti", 0.8805, 0.569, 0.8615], ["Ti", 0.7456, 0.9655, 0.1979], ["Ti", 0.6024, 0.8318, 0.4122], ["Be", 0.9147, 0.3256, 0.9906], ["O", 0.1264, 0.9569, 0.9692], ["Be", 0.9972, 0.2609, 0.4417], ["Ti", 0.7297, 0.8951, 0.9048], ["O", 0.8283, 0.8288, 0.2895], ["Be", 0.258, 0.6059, 0.7378], ["O", 0.4669, 0.1248, 0.6764], ["O", 0.8211, 0.5323, 0.2795], ["Be", 0.3591, 0.1525, 0.9403], ["O", 0.829, 0.3939, 0.0954], ["O", 0.3007, 0.71, 0.8546], ["Ti", 0.5551, 0.3497, 0.2035], ["O", 0.2283, 0.4824, 0.8222], ["Ti", 0.0289, 0.0125, 0.8126], ["Be", 0.4994, 0.5838, 0.5868], ["O", 0.5178, 0.1128, 0.9246], ["O", 0.0471, 0.9131, 0.4645], ["O", 0.5085, 0.7223, 0.5137], ["O", 0.8883, 0.6613, 0.1062], ["Ti", 0.1593, 0.7799, 0.9236], ["Be", 0.3865, 0.1842, 0.1926], ["O", 0.1476, 0.2196, 0.4028], ["O", 0.5009, 0.9596, 0.4751], ["O", 0.9052, 0.5361, 0.7047], ["O", 0.1115, 0.1463, 0.7591], ["O", 0.3047, 0.1387, 0.0714], ["O", 0.264, 0.9052, 0.2817], ["O", 0.7598, 0.9211, 0.4984], ["Be", 0.8012, 0.5383, 0.1288], ["Ti", 0.2517, 0.4431, 0.2778], ["O", 0.5492, 0.2025, 0.4604], ["O", 0.5828, 0.3234, 0.7438], ["O", 0.7962, 0.7358, 0.8983], ["O", 0.1377, 0.3664, 0.1733], ["O", 0.403, 0.8609, 0.6574], ["O", 0.2109, 0.7789, 0.0874], ["Ti", 0.8498, 0.6303, 0.5552], ["Ti", 0.0655, 0.786, 0.5872], ["Be", 0.7181, 0.3729, 0.9872], ["Ti", 0.0466, 0.2212, 0.1973], ["O", 0.6984, 0.3387, 0.3048], ["Ti", 0.2284, 0.7368, 0.2792], ["O", 0.1415, 0.6407, 0.6408], ["Be", 0.8883, 0.1594, 0.6291], ["O", 0.134, 0.0708, 0.2171], ["O", 0.9833, 0.4302, 0.9174], ["O", 0.8408, 0.2839, 0.6843], ["O", 0.4677, 0.513, 0.8819], ["O", 0.7317, 0.4625, 0.8581], ["O", 0.7785, 0.2506, 0.9151], ["O", 0.2749, 0.0423, 0.5555], ["Ti", 0.9162, 0.6789, 0.2765], ["O", 0.053, 0.6458, 0.8973], ["Be", 0.9111, 0.3908, 0.6166], ["Be", 0.4435, 0.9663, 0.9183], ["Be", 0.3519, 0.4139, 0.8499], ["Ti", 0.2317, 0.0648, 0.3835], ["O", 0.3632, 0.2682, 0.8473], ["O", 0.5394, 0.8552, 0.8742], ["O", 0.9168, 0.1478, 0.4899], ["Be", 0.2326, 0.5938, 0.5281], ["Ti", 0.2768, 0.144, 0.7112], ["O", 0.6959, 0.8892, 0.7262], ["Be", 0.505, 0.2034, 0.8048], ["O", 0.8735, 0.9942, 0.9088], ["Be", 0.8359, 0.1272, 0.9818], ["O", 0.678, 0.8364, 0.0734], ["O", 0.3223, 0.0341, 0.8408], ["O", 0.9012, 0.0246, 0.684], ["Be", 0.1785, 0.3407, 0.517], ["Ti", 0.55, 0.7903, 0.7171], ["O", 0.9738, 0.664, 0.4592], ["Be", 0.1036, 0.5009, 0.8815], ["O", 0.5318, 0.1788, 0.1637], ["O", 0.9654, 0.1955, 0.0443], ["Ti", 0.8961, 0.9882, 0.4204], ["O", 0.7129, 0.6672, 0.4523], ["O", 0.8071, 0.4566, 0.514], ["Ti", 0.2478, 0.9707, 0.1094], ["O", 0.5408, 0.455, 0.5189], ["Be", 0.5913, 0.4877, 0.7941], ["O", 0.8828, 0.0525, 0.2624], ["O", 0.3072, 0.2943, 0.5999], ["O", 0.8992, 0.78, 0.6456], ["Be", 0.756, 0.7105, 0.0428], ["O", 0.3291, 0.5967, 0.2454], ["Be", 0.3684, 0.75, 0.5537], ["Be", 0.8319, 0.3768, 0.2493], ["O", 0.221, 0.4662, 0.4419], ["O", 0.5539, 0.5225, 0.2698], ["O", 0.5895, 0.6157, 0.7121], ["Ti", 0.4859, 0.287, 0.5801], ["O", 0.5814, 0.3835, 0.0438], ["O", 0.0369, 0.3542, 0.5549], ["O", 0.0861, 0.6557, 0.2607], ["O", 0.3757, 0.1093, 0.3192], ["Ti", 0.6696, 0.4891, 0.4092]]}, "run_times": ["r²SCAN and HSE06 on the channel's crystal in our DFT code (4 atoms): 11 s on 16 vCPUs (Intel Xeon).", "melt, quench and vibrations of the glass with PET-MAD, 6 runs (120 atoms): 2,439 to 3,404 s each on 4 vCPUs (AMD EPYC).", "r²SCAN relaxation of the glass in our DFT code, 6 runs (120 atoms): 126 to 853 s each on 16 vCPUs (AMD EPYC, Intel Xeon).", "levels of the glass in our DFT code, once with HSE06 and twice with dielectric-dependent PBE0, 6 runs (120 atoms): 189 to 798 s each on 16 vCPUs (AMD EPYC, Intel Xeon).", "melt and quench of the insulator on the channel with PET-MAD, 10 runs (309 atoms): 869 to 2,439 s each on 16 vCPUs (AMD EPYC, Intel Xeon).", "r²SCAN relaxation of the stack in our DFT code, 10 runs (399 atoms): 353 to 809 s each on 16 vCPUs (AMD EPYC, Intel Xeon)."]}